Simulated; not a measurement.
{"formula": "Cs2KCrBr6", "space_group": "Fm-3m", "property": "effective masses", "method": {"name": "r²SCAN+U+rVV10 without spin–orbit coupling or phonons, as the bare bands' conductivity masses, averaged over each edge's carriers at 300 K", "program": "The DFT code and BoltzTraP2 26.3.1"}, "notes": ["The distance to the next band is the least at one k-point, among the states within 0.1 eV of the edge.", "The masses are averaged over magnetic domains.", "Spin–orbit coupling splits a degenerate valence top, and in our tests on nine cubic crystals made the holes' density-of-states mass 1.8 times lighter.", "The moments are held in their order, which a real crystal may have lost at 300 K. Another order, even of nearly the same energy, can halve or double a heavy mass.", "These masses can depend strongly on the U, and with the same U two codes differed by a quarter in one of our tests. Real carriers in such a crystal may hop as small polarons, which are left out.", "The remaining notes are on the crystal's structure and ground state.", "In our tests on five chlorides and bromides, the gap in r²SCAN with a U was up to 1.5 eV too narrow.", "r²SCAN+U+rVV10 can choose the wrong magnetic order, or give one to a crystal that really has none."], "caution": "Some of these results are doubtful; see the notes after them.", "structure": {"cell": {"a": 11.133}, "sites": [["Cs", "8c", 0.25, 0.25, 0.25], ["K", "4a", 0, 0, 0], ["Cr", "4b", 0.5, 0.5, 0.5], ["Br", "24e", 0.2744, 0, 0]], "relaxed_in": "r²SCAN+U+rVV10 (U = 1 eV on Cr)", "starting_structure": "a calculated one from the Alexandria database"}, "values": {"electron_mass_mₑ": 5.5, "electron_density_of_states_mass_mₑ": 7.4, "effective_density_of_conduction_states_at_300_K_per_cm3": 5e+20, "distance_to_the_next_conduction_band_of_its_spin_eV": 0.0, "hole_mass_mₑ": 2.2, "hole_density_of_states_mass_mₑ": 7.7, "effective_density_of_valence_states_at_300_K_per_cm3": 5.3e+20, "distance_to_the_next_valence_band_of_its_spin_eV": 0.0}, "ground_state": {"method": "r²SCAN+U+rVV10", "program": "dft", "energy_above_hull_meV_per_atom": 20, "magnetic_order": "antiferromagnetic"}, "notes_on_the_results": {"notes": ["Three bands of one spin meet at the valence top, to within 5 meV.", "The magnetic cell is twice as large as the crystal's primitive cell. That folds the bands, so the next band can be the same one, brought from another wavevector.", "The remaining notes are on the crystal's structure and ground state.", "The spins lie 7.9 Å or more apart and hardly couple, so they would be paramagnetic at all but the lowest temperatures."], "on_the_method": {"known_error": "We have no test on magnets or on bands as narrow as its electrons', whose masses depend strongly on the functional and the U, and whose real carriers often hop as small polarons."}}, "run_times": {"this_property": ["r²SCAN+U+rVV10 single point with band energies, 6 runs (20 atoms, 64 k-points, spin-polarised): from 24 s (bands at 16 k-points) to 3.5 min (bands at 260 k-points) on 16 vCPUs (Intel Xeon), summing to 12 min.", "BoltzTraP2, band interpolation and Boltzmann transport (20 atoms, 26 bands, 413 irreducible k-points): 13 s on 4 vCPUs (AMD EPYC).", "Together these used 3.3 vCPU-hours."]}}